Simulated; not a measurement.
{"formula": "Sr2CeYCu2RuO10", "space_group": "I4mm", "property": "relaxed structure and formation energy", "method": {"name": "r²SCAN", "program": "dft", "known_error": "On oxides and halides in our tests, it missed measured formation enthalpies by 0.07 eV per atom and volumes by 1% on average. Its competing phases and elements may have used any of our builds. Put on one zero, their energies agreed within 0.13 meV per atom in nine of ten, but about one magnetic run in fifty ended in another state."}, "notes": ["A learned potential took the relaxation's first steps, and DFT finished it. No distortion of lower symmetry was looked for, except any that an order of spins or orbitals brings, so the crystal may be unstable against one.", "The hull is built from a list of measured and predicted phases of these elements, in the same method. Most of those were relaxed by a learned potential and then loosely by DFT, which in a few left the potential's cell as it was.", "In our tests the cohesive energies of 22 transition metals missed by 0.4 eV per atom on average, and a compound carries its elements' errors in proportion.", "The states at the Fermi level are averaged over about 0.1 eV.", "A label such as Sr1 counts that element's sites, in the structure's order.", "Our list of phases has no other structure of this formula, so none was compared.", "The relaxed crystal is itself among the listed phases, one from the Materials Project.", "r²SCAN leaves the 4f electron of trivalent Ce at the Fermi level, which can make an insulator a metal. A partly filled 4f shell has several states in r²SCAN, and a calculation can end in one that is up to 0.1 eV per atom above the lowest. r²SCAN binds monovalent Cu in oxides too weakly against divalent Cu and the metal, by about 0.1 eV for each Cu atom in our test against measurement. So it makes Cu₂O unstable against CuO and Cu, though the real one is stable.", "Without a U, r²SCAN can turn an insulating oxide or halide with moments into a metal.", "The calculation leaves out spin–orbit coupling, which is strong on Ru, and can change or remove the moments, and with them the order and any gap.", "r²SCAN can give a metal moments that are too large, or that the real one lacks, and can choose the wrong order."], "values": {"formation_energy_eV_per_atom": -2.412, "energy_above_hull_meV_per_atom": 33, "cohesive_energy_eV_per_atom": 5.6, "band_gap_eV": 0.0, "states_at_fermi_level_per_eV_per_atom": 0.04, "unenhanced_sommerfeld_coefficient_mJ_per_K2_per_mol_of_atoms": 0.11, "density_g_per_cm3": 6.28, "volume_Å3_per_atom": 12.32, "magnetic_order": "antiferromagnetic", "kind_of_order_is_decided_in_this_method": true, "net_moment_μB_per_formula_unit": 0.0, "dimensions_of_bonding": 3, "is_polar": true, "nearest_neighbours_Å": {"Cu–O": 1.92, "Ru–O": 1.92, "Ce–O": 2.27, "Y–O": 2.33, "Sr–O": 2.72}, "neighbours": {"Sr1 and Sr2": "12 O at 2.72 to 3.01 Å [SrO₁₂ cuboctahedron]", "Ce": "8 O (4 at 2.27 and 4 at 2.49 Å) [CeO₈ cube]", "Y": "8 O (4 at 2.33 and 4 at 2.45 Å) [YO₈ cube]", "Cu1": "5 O (4 at 1.92 and 1 at 2.23 Å) [CuO₅ square pyramid]", "Cu2": "5 O (4 at 1.93 and 1 at 2.15 Å) [CuO₅ square pyramid]", "Ru": "6 O (5 at 1.92 and 1 at 1.96 Å) [RuO₆ octahedron]", "O1 and O2": "1 Ru at 1.92 to 1.96 Å, 1 Cu at 2.15 to 2.23 Å (Ru–O–Cu 180°) and 4 Sr at 2.72 to 2.74 Å", "O3": "2 Ru at 1.92 Å (178° apart) and 4 Sr (2 at 2.88 and 2 at 3.01 Å)", "O4": "2 Cu at 1.93 Å (169° apart), 2 Ce at 2.49 Å and 2 Sr at 2.86 Å", "O5": "2 Ce at 2.27 Å and 2 Y at 2.33 Å", "O6": "2 Cu at 1.92 Å (173° apart), 2 Y at 2.45 Å and 2 Sr at 2.76 Å"}, "shortest_distances_of_other_pairs_Å": {"Y–Cu": 3.17, "Ce–Cu": 3.24, "Sr–Cu": 3.29, "Sr–Ru": 3.48, "Sr–Y": 3.5, "Sr–Ce": 3.7, "Ce–Y": 3.71, "Sr–Sr": 3.84, "Ce–Ce": 3.84, "Y–Y": 3.84, "Cu–Cu": 3.84, "Ru–Ru": 3.84}, "lowest_mixture_of_other_formulas": [{"formula": "Sr2YRuO6", "space_group": "P2_1/c", "share_of_atoms": 0.588, "formation_energy_eV_per_atom": -2.733, "structure_is_from": "the Materials Project"}, {"formula": "CuO", "space_group": "C2/c", "share_of_atoms": 0.235, "formation_energy_eV_per_atom": -0.771, "structure_is_from": "the Materials Project"}, {"formula": "CeO2", "space_group": "Fm-3m", "share_of_atoms": 0.176, "formation_energy_eV_per_atom": -3.718, "structure_is_from": "the Materials Project"}], "energy_above_that_mixture_meV_per_atom": 33}, "structure": {"cell": {"a": 3.84, "c": 28.408}, "sites": [["Sr", "2a", 0, 0, 0], ["Sr", "2a", 0, 0, 0.1571], ["Ce", "2a", 0, 0, 0.2875], ["Y", "2a", 0, 0, 0.8767], ["Cu", "2a", 0, 0, 0.4345], ["Cu", "2a", 0, 0, 0.7252], ["Ru", "2a", 0, 0, 0.5807], ["O", "2a", 0, 0, 0.513], ["O", "2a", 0, 0, 0.6496], ["O", "4b", 0, 0.5, 0.0816], ["O", "4b", 0, 0.5, 0.2318], ["O", "4b", 0, 0.5, 0.3304], ["O", "4b", 0, 0.5, 0.4301]], "relaxed_in": "r²SCAN", "before_relaxation": {"source": "a calculated one from the Materials Project", "space_group": "I4mm", "cell": {"a": 3.861, "c": 29.287}, "sites": [["Sr", "2a", 0, 0, 0], ["Sr", "2a", 0, 0, 0.157], ["Ce", "2a", 0, 0, 0.2872], ["Y", "2a", 0, 0, 0.8747], ["Cu", "2a", 0, 0, 0.4356], ["Cu", "2a", 0, 0, 0.724], ["Ru", "2a", 0, 0, 0.58], ["O", "2a", 0, 0, 0.5111], ["O", "2a", 0, 0, 0.6498], ["O", "4b", 0, 0.5, 0.0805], ["O", "4b", 0, 0.5, 0.2333], ["O", "4b", 0, 0.5, 0.3295], ["O", "4b", 0, 0.5, 0.4275]]}}, "notes_on_the_results": {"notes": ["Through its 12 O, Sr1 shares faces with 5 Sr, 1 Y, 4 Cu and 4 Ru, and corners with 8 Sr and 4 Y. Through its 12 O, Sr2 shares faces with 5 Sr, 1 Ce, 4 Cu and 4 Ru, and corners with 8 Sr and 4 Ce. Through its 8 O, Ce shares a face with 1 Sr, edges with 4 Ce, 4 Y and 4 Cu, and corners with 4 Sr. Through its 8 O, Y shares a face with 1 Sr, edges with 4 Ce, 4 Y and 4 Cu, and corners with 4 Sr. Through its 5 O, Cu1 shares faces with 4 Sr, edges with 4 Y, and corners with 4 Cu (Cu–O–Cu 173°) and 1 Ru. Through its 5 O, Cu2 shares faces with 4 Sr, edges with 4 Ce, and corners with 4 Cu (Cu–O–Cu 169°) and 1 Ru. Through its 6 O, Ru shares faces with 8 Sr, and corners with 2 Cu and 4 Ru (Ru–O–Ru 178°).", "The formation energy is relative to fcc Sr (ferromagnetic in r²SCAN, unlike the real metal; the moments lower that metal by about 8 meV per Sr atom), fcc Ce, hcp Y (ferromagnetic in r²SCAN, unlike the real metal; the moments lower that metal by about 40 meV per Y atom), fcc Cu, hcp Ru and O₂ molecules.", "It has no gap, as the valence and conduction bands overlap, by at least 0.22 eV."]}, "run_times": {"relaxation_and_ground_state": ["The learned potential PET-MAD, first guess at the structure, which DFT may not use (17 atoms): 13 s on 4 vCPUs (AMD EPYC).", "r²SCAN single point, 12 runs (17 atoms): from 23 s to 75 s (both of those: 81 k-points, spin-polarised, light settings) on 4 vCPUs (Intel Xeon), summing to 8.1 min.", "r²SCAN single point, 14 runs (spin-polarised): from 31 s (34 atoms, 64 k-points, light settings) to 2.2 min (34 atoms, 100 k-points, light settings) on 16 vCPUs (Intel Xeon), summing to 14 min.", "r²SCAN relaxation, 2 runs (spin-polarised): 59 s (17 atoms, 200 k-points, 7 steps) and 4.2 min (34 atoms, 100 k-points, 9 steps) on 16 vCPUs (Intel Xeon).", "r²SCAN single point with band energies, 3 runs (34 atoms, 243 k-points, spin-polarised): from 2.3 min (bands at 13 k-points) to 4.9 min (bands at 123 k-points) on 16 vCPUs (Intel Xeon), summing to 12 min.", "Together these used 8.8 vCPU-hours."]}}